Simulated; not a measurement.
{"formula": "NaLi2SiF8", "space_group": "P2/m", "property": "refractive index and optical absorption", "method": {"name": "r²SCAN by independent particles, moved to HSE06's gap, without excitons, local fields, phonons or spin–orbit coupling", "program": "dft", "known_error": "We have no test on magnets, and in our tests on 54 other crystals with direct gaps over 1.2 eV, it missed the refractive index measured below the gap by 3% on average."}, "notes": ["In a magnet one shift for all transitions is crude, and those within an ion's own shell, which colour many such crystals, are missing.", "The onsets share the error of HSE06's gap. We have no test on such magnets, and in our tests on 44 magnetic insulators of 3d metals HSE06 missed the measured gap by 0.7 eV on average.", "Coordinates of k are in the reciprocal axes of the conventional cell.", "The remaining notes are on the crystal's structure and ground state.", "Where the moments lie on non-metals, the gap in r²SCAN can be far narrower than a hybrid functional's.", "r²SCAN can choose the wrong magnetic order, or give one to a crystal that really has none."], "caution": "The crystal's structure or ground state is in some doubt; see the notes after the results.", "structure": {"cell": {"a": 4.432, "b": 6.349, "c": 4.528, "beta": 90.06}, "sites": [["Na", "1a", 0, 0, 0], ["Li", "2l", 0.5, 0.281, 0.5], ["Si", "1b", 0, 0.5, 0], ["F", "2m", 0.3098, 0, 0.3988], ["F", "2n", 0.2536, 0.5, 0.2825], ["F", "4o", 0.2005, 0.3086, 0.8287]], "relaxed_in": "r²SCAN", "starting_structure": "a calculated one from the Alexandria database"}, "values": {"refractive_index_at_long_wavelengths": 1.4, "electronic_permittivity": 1.96, "refractive_index_at_589_nm": 1.41, "refractive_index_at_589_nm_by_polarisation": {"at 26° from c": 1.35, "along b": 1.35, "at 26° from a": 1.54}, "birefringence_at_long_wavelengths": 0.165, "birefringence_at_589_nm": 0.191, "abbe_number": 36, "onset_of_direct_absorption_at_1_per_μm_eV": 4.02, "onset_above_band_gap_eV": 0.23, "onset_of_direct_absorption_at_10_per_μm_eV": 5.27, "direct_absorption_at_589_nm_per_μm": 0, "efficiency_of_an_ideal_solar_cell_0.5_μm_thick_by_direct_absorption_percent": 0.0}, "ground_state": {"method": "r²SCAN", "program": "dft", "energy_above_hull_meV_per_atom": 45, "magnetic_order": "ferromagnetic", "kind_of_order_is_decided_in_this_method": false}, "notes_on_the_results": {"notes": ["Every transition is moved up by 1.94 eV, which makes the least direct gap 3.98 eV, as in HSE06. The band gap in HSE06 is 3.80 eV, and without phonons nothing is absorbed between the two.", "The transition across r²SCAN's least direct gap, at a point near k = (0.39, 0.04, 0.08), is forbidden or nearly so: its Kane energy 2|p|²/m is under 0.01 eV. The first transition at that point whose mean Kane energy is 1 eV or more lies 1.85 eV higher.", "Some polarisation reaches 1 per μm at 4.00 eV, and at 5.27 eV all of them do, a spread of 1.27 eV. The first polarisation lies at 12° from a and the last at 29° from c, 49° apart.", "Up to 11 eV, the mean ε₂, smoothed by 0.1 eV, has peaks of 0.33 at 4.2 eV and 1.5 at 6.2 eV.", "The remaining notes are on the crystal's structure and ground state.", "The magnetic order is undecided, since the lowest states are too close to rank with confidence.", "The gap depends on the order: in r²SCAN and on the same k-points, another state, with opposed spins and no net moment, has a gap that is 0.07 eV wider."]}, "run_times": {"this_property": ["HSE06 single point with band energies (12 atoms, 60 k-points, bands at 8 k-points, spin-polarised): 42 s on 16 vCPUs (Intel Xeon).", "r²SCAN single point with independent-particle optics (12 atoms, 288 k-points, 144-point k-mesh for the optics, 69 bands, k·p interpolation between the k-points, spin-polarised): 30 s on 16 vCPUs (Intel Xeon).", "r²SCAN single point with independent-particle optics (12 atoms, 288 k-points, 1 k-point for the optics, 17 empty bands, spin-polarised): 26 s on 16 vCPUs (Intel Xeon).", "Together these used 26 vCPU-minutes."]}}